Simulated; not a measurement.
{"material": "amorphous SiO₂/largely crystalline HfO₂ with an oxide layer of 50% Al and 50% Tc", "family": "dipole layers between amorphous silica and largely crystalline hafnia", "design": {"dopant": "Tc", "codopant": "Al", "share": 50}, "added_cations_1e14_per_cm2": {"Al": 3.63, "Tc": 3.63}, "method": "Learned potentials made this structure. NEP89 quenched the two films, and PET-MAD relaxed them, and then, with every mass set to 25 u, melted the middle of the stack at 5000 K, held it at 3200 K for 4.5 ps, cooled it to 1400 K in 9 ps and then to 100 K, and relaxed it. r²SCAN at 500 eV (PAW, Γ point, dipole correction) then relaxed it for up to 12 steps, towards 0.12 eV/Å. Atoms tagged 0 stayed where the potentials put them, and those tagged 2 moved as one body. The undoped stacks' and crystalline oxides' values were calculated beforehand in the DFT code, with the same PAW files. A threshold shift is the vacuum step of a blank, which is the same stack with a layer of HfO₂, less this stack's. In trials with Tc alone, no chain of bonds joined the silica to the hafnia in 8 of 11 cells. The shift of such a cell is that of two separate faces with the oxide between them, and not of a bonded gate stack.", "check_against_measurements": "This method missed its check: for six elements, differences between mean shifts were 0.32 V off, where 0.25 was allowed and predicting no change gives 0.44. That supports a large change's direction, and not its size. The other quantities are unchecked. Measured with Al alone, in other stacks: +40 mV for each 10¹⁴/cm² (Suarez-Segovia et al., IEEE Electron Device Letters), and +0.12 V for 0.56 nm of its oxide (Zheng et al., IEEE Transactions on Electron Devices, 2022). No measured shift was compared for Tc.", "limits": "There is no silicon channel, gate metal or fixed charge, and the layer was put at the interface by hand. The potentials have no explicit long-range electrostatics. PET-MAD's energies favour large dipoles more than r²SCAN's do, so it probably exaggerates differences between layers. The slab's free faces can set its gap. The melt's height is fixed by an assumed volume for each oxide, which the added thickness mostly repeats.", "note": "This is one small glass. Its step scatters from glass to glass by 0.6 to 1.2 V, depending on the layer, so only the mean of many is a prediction. A state's shares are as the DFT code divides it among the atoms, and another division would give other shares.", "zero_of_the_shifts": "The blank only adds HfO₂ to HfO₂, which should shift nothing, yet its vacuum step lies 0.26 ± 0.05 V from that of the stack with no layer, for an unknown cause. So the zero of these shifts is unsure by about that much, and those from the blank were mostly more negative than the measured ones.", "r2SCAN": {"vacuum_step_hafnia_less_silica_eV": -2.998, "slab_gap_eV": 0.652, "highest_filled_state_shares": {"Si": 0.02, "O": 0.95, "Hf": 0.0, "Tc": 0.0, "Al": 0.03}, "lowest_empty_state_shares": {"Si": 0.0, "O": 0.5, "Hf": 0.02, "Tc": 0.48, "Al": 0.0}, "threshold_shift_V": 1.454, "largest_force_left_eV_per_angstrom": 0.107, "dopants": {"Al": {"effective_coordination_number": 4.12, "oxygen_bond_angstrom": 1.801, "share_of_its_oxygens_on_Si": 0.41, "share_of_its_oxygens_on_Hf": 0.47}, "Tc": {"effective_coordination_number": 3.84, "oxygen_bond_angstrom": 1.714, "share_of_its_oxygens_on_Si": 0.06, "share_of_its_oxygens_on_Hf": 0.31}}, "Si_O_Si_bridges": 44, "oxygens_on_one_Si": 8, "O_O_bonds": 0}, "structure_from_the_learned_potentials": {"cell_angstrom": [10.5, 10.5, 30.0], "elements": "Si O Si Si Si O O O O Si O O Si O O O O O Si O O Si O O Si Si O Si O Si O O O O Si O O Si O Si O O O Si Si O Si Si Si O Si O O O Si O O O O O O O O Si O O O O O Si O O Hf O Hf O O O O O O Hf O O O Hf Hf O Hf O O Hf Hf Hf O O Hf O Hf O O Hf Hf Hf O Hf O O O Hf O O Hf Hf Hf O O O O O O Hf O O Hf O O O O O O O O O O Hf O O Hf Hf O O O O O Tc O O O O O Al O O O O O Tc O Tc Tc Al O O O O O O O Al O Al", "tags": "0000100111000100000111001101100111011011100001101100001110011011110010002212121222122121222221112111211221222211221221211221112222211111121111111111111111111111111111111111", "positions_angstrom": [[8.664, 9.329, 6.013], [10.185, 8.838, 5.952], [7.684, 6.596, 5.866], [7.259, 2.282, 8.292], [8.727, 1.026, 15.129], [2.057, 10.131, 5.934], [5.978, 1.662, 7.498], [2.255, 6.012, 11.025], [4.171, 7.64, 11.7], [2.776, 2.344, 8.892], [9.453, 3.037, 5.019], [3.985, 9.291, 7.409], [4.941, 5.082, 6.039], [9.93, 10.087, 9.484], [10.035, 4.465, 7.268], [1.264, 8.725, 7.998], [8.048, 9.364, 7.533], [1.68, 3.224, 8.066], [7.469, 8.053, 8.333], [3.374, 10.323, 12.127], [3.522, 7.355, 9.183], [2.094, 0.391, 11.176], [6.226, 5.941, 5.523], [8.746, 0.332, 5.403], [5.185, 4.392, 9.017], [3.703, 6.544, 10.584], [8.416, 2.32, 7.177], [8.39, 10.249, 10.052], [4.105, 3.204, 9.125], [5.539, 1.998, 5.953], [4.389, 0.881, 5.682], [10.24, 6.045, 12.006], [0.236, 7.566, 10.028], [7.725, 1.112, 9.364], [3.386, 0.126, 6.724], [2.366, 1.748, 10.349], [0.384, 4.959, 9.663], [2.026, 5.938, 5.887], [7.776, 8.676, 9.807], [4.599, 9.213, 11.594], [6.688, 3.681, 8.958], [6.88, 1.986, 5.03], [7.811, 8.13, 5.265], [4.512, 8.522, 8.711], [0.859, 4.606, 8.182], [10.116, 0.604, 14.468], [0.618, 1.476, 13.491], [1.22, 8.806, 6.376], [0.65, 6.159, 10.732], [4.848, 5.405, 10.262], [9.922, 4.499, 5.64], [8.8, 5.603, 5.244], [1.813, 5.718, 7.488], [5.887, 7.891, 8.192], [9.468, 3.762, 14.221], [8.78, 5.152, 13.982], [8.298, 10.431, 11.628], [4.932, 5.23, 7.643], [3.539, 5.602, 5.421], [1.867, 9.609, 10.262], [0.819, 0.651, 12.112], [0.9, 5.006, 5.123], [4.778, 9.517, 9.996], [0.623, 8.996, 9.435], [5.787, 9.513, 12.577], [0.211, 4.076, 15.348], [4.967, 3.49, 5.729], [1.839, 7.519, 5.634], [5.83, 4.194, 18.891], [8.409, 1.913, 5.606], [7.998, 6.759, 7.481], [3.024, 1.074, 7.967], [6.269, 5.224, 23.455], [7.381, 3.474, 23.164], [4.186, 0.198, 17.524], [10.102, 10.472, 22.967], [2.038, 1.586, 14.187], [7.711, 1.725, 24.978], [8.961, 5.191, 20.773], [4.902, 1.722, 24.93], [10.101, 3.467, 22.963], [3.605, 10.471, 24.553], [3.839, 5.74, 19.935], [2.132, 10.471, 23.161], [7.382, 10.476, 23.165], [1.945, 8.887, 19.518], [1.017, 1.721, 23.444], [5.927, 5.248, 21.393], [1.019, 8.721, 23.446], [2.46, 8.722, 24.976], [2.46, 1.724, 24.97], [8.857, 3.472, 24.551], [1.019, 5.22, 23.445], [9.467, 3.223, 20.769], [5.744, 10.124, 19.093], [3.048, 3.277, 20.131], [6.27, 8.726, 23.453], [6.127, 8.789, 21.297], [10.017, 6.837, 20.889], [8.671, 8.256, 20.591], [4.853, 10.474, 22.97], [4.945, 7.03, 20.923], [1.966, 5.104, 19.672], [8.856, 10.474, 24.553], [7.713, 5.223, 24.981], [1.677, 1.751, 19.309], [10.154, 1.722, 24.923], [4.903, 5.223, 24.929], [2.131, 6.971, 23.163], [6.266, 1.725, 23.454], [0.204, 7.38, 14.314], [0.562, 3.57, 19.408], [3.605, 6.971, 24.555], [3.603, 3.471, 24.554], [4.724, 10.39, 20.86], [10.1, 6.97, 22.963], [4.903, 8.721, 24.926], [3.174, 9.053, 17.985], [2.46, 5.221, 24.975], [0.656, 1.669, 21.206], [0.32, 2.228, 17.378], [8.859, 6.972, 24.554], [7.713, 8.728, 24.98], [8.618, 1.512, 21.346], [4.893, 3.616, 20.752], [8.354, 2.786, 19.099], [4.852, 6.972, 22.97], [10.155, 5.22, 24.92], [4.852, 3.472, 22.971], [2.132, 3.473, 23.158], [10.155, 8.717, 24.922], [8.252, 10.241, 19.358], [3.57, 8.499, 20.776], [5.582, 1.77, 21.106], [5.768, 6.258, 14.282], [9.77, 10.448, 20.857], [3.706, 4.709, 13.391], [7.381, 6.975, 23.17], [7.519, 1.251, 18.298], [5.831, 1.6, 15.022], [2.348, 9.373, 14.37], [1.046, 6.992, 19.376], [1.835, 4.765, 17.531], [1.064, 5.346, 21.388], [0.603, 10.447, 19.242], [5.975, 5.762, 18.08], [4.616, 6.017, 17.157], [9.523, 4.795, 17.639], [8.248, 8.048, 13.281], [7.249, 5.735, 17.017], [4.677, 1.624, 13.551], [7.505, 9.539, 12.894], [8.447, 2.659, 14.925], [5.856, 1.479, 17.169], [0.766, 8.747, 16.656], [5.619, 3.597, 15.305], [8.536, 0.753, 16.694], [1.471, 8.13, 15.25], [3.034, 0.389, 20.076], [0.348, 3.928, 17.114], [5.325, 4.688, 13.861], [7.187, 8.883, 19.806], [7.443, 0.347, 14.343], [6.275, 7.251, 19.212], [4.363, 0.159, 15.531], [6.277, 4.164, 12.572], [2.908, 1.6, 17.749], [2.541, 6.924, 15.69], [10.337, 2.888, 13.165], [9.298, 6.711, 13.295], [0.704, 8.787, 21.329], [3.379, 0.48, 13.995]]}, "structure_after_r2SCAN": {"cell_angstrom": [10.5, 10.5, 30.0], "elements": "Si O Si Si Si O O O O Si O O Si O O O O O Si O O Si O O Si Si O Si O Si O O O O Si O O Si O Si O O O Si Si O Si Si Si O Si O O O Si O O O O O O O O Si O O O O O Si O O Hf O Hf O O O O O O Hf O O O Hf Hf O Hf O O Hf Hf Hf O O Hf O Hf O O Hf Hf Hf O Hf O O O Hf O O Hf Hf Hf O O O O O O Hf O O Hf O O O O O O O O O O Hf O O Hf Hf O O O O O Tc O O O O O Al O O O O O Tc O Tc Tc Al O O O O O O O Al O Al", "tags": "0000100111000100000111001101100111011011100001101100001110011011110010002212121222122121222221112111211221222211221221211221112222211111121111111111111111111111111111111111", "positions_angstrom": [[8.664, 9.329, 6.013], [10.185, 8.838, 5.952], [7.684, 6.596, 5.866], [7.259, 2.282, 8.292], [8.972, 0.929, 15.158], [2.057, 10.131, 5.934], [5.978, 1.662, 7.498], [2.319, 5.984, 11.065], [4.243, 7.629, 11.706], [2.794, 2.356, 8.875], [9.453, 3.037, 5.019], [3.985, 9.291, 7.409], [4.941, 5.082, 6.039], [9.974, 10.074, 9.509], [10.035, 4.465, 7.268], [1.264, 8.725, 7.998], [8.048, 9.364, 7.533], [1.68, 3.224, 8.066], [7.469, 8.053, 8.333], [3.515, 10.335, 12.102], [3.525, 7.363, 9.209], [2.216, 0.386, 11.152], [6.226, 5.941, 5.523], [8.746, 0.332, 5.403], [5.202, 4.396, 9.007], [3.749, 6.536, 10.591], [8.416, 2.32, 7.177], [8.425, 10.244, 10.045], [4.117, 3.216, 9.113], [5.539, 1.998, 5.953], [4.389, 0.881, 5.682], [10.337, 6.002, 12.061], [0.323, 7.578, 10.108], [7.745, 1.107, 9.369], [3.386, 0.126, 6.724], [2.432, 1.761, 10.351], [0.414, 4.975, 9.673], [2.026, 5.938, 5.887], [7.799, 8.671, 9.808], [4.712, 9.189, 11.586], [6.698, 3.679, 8.962], [6.88, 1.986, 5.03], [7.811, 8.13, 5.265], [4.512, 8.522, 8.711], [0.859, 4.606, 8.182], [10.357, 0.554, 14.474], [0.835, 1.448, 13.498], [1.22, 8.806, 6.376], [0.717, 6.145, 10.76], [4.892, 5.404, 10.265], [9.922, 4.499, 5.64], [8.8, 5.603, 5.244], [1.813, 5.718, 7.488], [5.887, 7.891, 8.192], [9.713, 3.702, 14.344], [9.086, 5.134, 14.209], [8.362, 10.405, 11.635], [4.932, 5.23, 7.643], [3.539, 5.602, 5.421], [1.951, 9.615, 10.243], [0.963, 0.622, 12.126], [0.9, 5.006, 5.123], [4.841, 9.507, 9.995], [0.677, 8.994, 9.454], [5.907, 9.436, 12.59], [0.486, 3.882, 15.492], [4.967, 3.49, 5.729], [1.839, 7.519, 5.634], [6.162, 4.042, 19.014], [8.409, 1.913, 5.606], [7.998, 6.759, 7.481], [3.024, 1.074, 7.967], [6.583, 5.11, 23.59], [7.695, 3.36, 23.3], [4.57, 0.106, 17.54], [10.416, 10.358, 23.102], [2.273, 1.57, 14.157], [8.025, 1.611, 25.114], [9.311, 5.083, 20.89], [5.217, 1.608, 25.066], [10.415, 3.353, 23.098], [3.919, 10.357, 24.689], [4.209, 5.655, 19.985], [2.447, 10.357, 23.297], [7.696, 10.362, 23.3], [2.292, 8.812, 19.673], [1.331, 1.607, 23.579], [6.237, 5.127, 21.534], [1.333, 8.607, 23.582], [2.775, 8.608, 25.111], [2.774, 1.61, 25.105], [9.171, 3.357, 24.687], [1.333, 5.106, 23.58], [9.808, 3.107, 20.878], [6.071, 10.014, 19.207], [3.368, 3.207, 20.343], [6.584, 8.612, 23.588], [6.465, 8.671, 21.42], [10.357, 6.739, 21.012], [8.998, 8.158, 20.731], [5.167, 10.36, 23.106], [5.28, 6.918, 21.05], [2.308, 5.02, 19.791], [9.17, 10.36, 24.689], [8.028, 5.108, 25.116], [2.039, 1.64, 19.485], [10.469, 1.608, 25.058], [5.217, 5.109, 25.064], [2.445, 6.857, 23.298], [6.581, 1.611, 23.589], [0.421, 7.407, 14.35], [0.922, 3.474, 19.522], [3.92, 6.856, 24.69], [3.917, 3.357, 24.689], [5.044, 10.273, 20.98], [10.414, 6.856, 23.098], [5.217, 8.607, 25.061], [3.506, 9.031, 18.151], [2.774, 5.107, 25.11], [0.964, 1.586, 21.344], [0.758, 2.081, 17.53], [9.173, 6.858, 24.69], [8.027, 8.614, 25.115], [8.952, 1.407, 21.499], [5.223, 3.482, 20.902], [8.723, 2.608, 19.207], [5.166, 6.858, 23.105], [10.469, 5.106, 25.055], [5.166, 3.358, 23.106], [2.446, 3.359, 23.293], [10.469, 8.603, 25.058], [8.588, 10.135, 19.467], [3.916, 8.376, 20.912], [5.903, 1.648, 21.252], [6.026, 6.389, 14.741], [10.089, 10.342, 20.984], [3.976, 4.942, 13.621], [7.695, 6.861, 23.305], [7.897, 1.108, 18.327], [6.088, 1.596, 15.012], [2.617, 9.342, 14.361], [1.382, 6.901, 19.511], [2.161, 4.673, 17.651], [1.42, 5.256, 21.517], [0.933, 10.355, 19.384], [6.274, 5.618, 18.225], [4.926, 5.878, 17.298], [9.842, 4.583, 17.781], [8.414, 8.013, 13.357], [7.539, 5.587, 17.16], [4.97, 1.566, 13.528], [7.637, 9.473, 12.902], [8.673, 2.574, 14.996], [6.249, 1.324, 17.18], [1.04, 8.829, 16.659], [5.888, 3.59, 15.32], [8.921, 0.635, 16.732], [1.711, 8.145, 15.269], [3.276, 0.264, 20.41], [0.705, 3.781, 17.248], [5.598, 4.898, 14.066], [7.521, 8.793, 19.93], [7.661, 0.273, 14.402], [6.612, 7.111, 19.33], [4.546, 0.223, 15.56], [6.545, 4.582, 12.708], [3.405, 1.526, 18.043], [2.757, 6.932, 15.76], [10.553, 2.874, 13.239], [9.48, 6.684, 13.387], [1.024, 8.677, 21.472], [3.62, 0.474, 13.955]]}, "run_times": ["melt and quench of 2 cells with the learned potential PET-MAD, 64 runs (172 atoms): 3,551 to 6,414 s each on 4 vCPUs (AMD EPYC, Intel Xeon).", "r²SCAN relaxation, 128 runs (172 atoms): 168 to 1,793 s each on 16 vCPUs (AMD EPYC, Intel Xeon).", "HSE06 single point, 2 runs (172 atoms): 1,101 to 1,253 s each on 16 vCPUs (AMD EPYC, Intel Xeon)."]}